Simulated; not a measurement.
{"formula": "ScHf2Ni3", "space_group": "P4/mmm", "property": "electric field gradients and quadrupole couplings", "method": {"name": "r²SCAN", "program": "our DFT code", "known_error": "In our tests on 74 crystals, 83 quadrupole couplings of various elements lay typically 10% from the measured ones, and within 25% four times in five, though small ones can be far off."}, "notes": ["The gradients are for atoms at rest. Vzz is the tensor's principal value of largest size. A coupling is the size of eQVzz/h, for the isotope's tabulated quadrupole moment Q (Stone, IAEA, INDC(NDS)-0833, 2021). A site's number counts its element's sites in the structure's order.", "Spin–orbit coupling is left out, which can move the gradients at and beside Hf. In our tests it moved some heavy elements' by next to nothing, and Bi's in Bi₂Se₃ by over half."], "caution": "Some of these results are doubtful; see the notes after them.", "structure": {"cell": {"a": 3.168, "c": 9.524}, "sites": [["Sc", "1a", 0, 0, 0], ["Hf", "2g", 0, 0, 0.3328], ["Ni", "1d", 0.5, 0.5, 0.5], ["Ni", "2h", 0.5, 0.5, 0.1858]], "relaxed_in": "r²SCAN", "starting_structure": "a guess, made by putting other elements into a known structure and scaling its cell"}, "values": {"sites": {"Sc": {"Vzz_1e21_V_per_m2": -1.61, "asymmetry": 0.0, "Vzz_axis": "along c (towards a neighbouring Hf)", "isotope": "45Sc", "quadrupole_coupling_size_MHz": 8.55, "highest_NQR_line_MHz": 1.83}, "Hf": {"Vzz_1e21_V_per_m2": 4.72, "asymmetry": 0.0, "isotope": "177Hf", "quadrupole_coupling_size_MHz": 384, "highest_NQR_line_MHz": 82.4}, "Ni1": {"Vzz_1e21_V_per_m2": -0.91, "asymmetry": 0.0, "isotope": "61Ni", "quadrupole_coupling_size_MHz": 3.56, "highest_NQR_line_MHz": 1.78}, "Ni2": {"Vzz_1e21_V_per_m2": -0.97, "asymmetry": 0.0, "isotope": "61Ni", "quadrupole_coupling_size_MHz": 3.81, "highest_NQR_line_MHz": 1.9}}}, "ground_state": {"method": "r²SCAN", "program": "our DFT code", "energy_above_hull_meV_per_atom": 62, "magnetic_order": "none"}, "notes_on_the_results": {"notes": ["The gradient at Ni1 and Ni2 is less sure than the known error says. In our repeats of gradients over 0.3 × 10²¹ V/m² that passed our other checks, our DFT code's and VASP's sizes differed by over a quarter at 17 of 48 sites of Ni and 12 of 44 of Ir, against 4% of all others.", "At Hf, Ni1 and Ni2, a coarser mesh of k-points may change the gradient by up to a quarter, or by 0.04 × 10²¹ V/m² where it is small."]}, "run_times": {"this_property": ["Our DFT code, r²SCAN single point with electric field gradients (6 atoms, 3,888 k-points): 19 s on 16 vCPUs (AMD EPYC).", "Our DFT code, r²SCAN single point with electric field gradients (6 atoms, 1,960 k-points): 31 s on 4 vCPUs (AMD EPYC).", "Together these used 7.1 vCPU-minutes."]}}